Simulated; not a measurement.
{"formula": "MnCuAu", "space_group": "I4mm", "property": "Bader charges", "method": {"name": "r²SCAN, with Bader's analysis of the density", "program": "our DFT code", "known_error": "In our tests on over 100 crystals, our DFT code's and VASP's mean charges of an element differed by 0.01 e in the median, and by about 0.3 e at most, in perchlorates, where our DFT code's match a calculation with all the electrons."}, "notes": ["A Bader charge is not an oxidation state: in a salt it's usually smaller, and in an alloy it also counts how the atoms share the space.", "Our own script averages the atoms' charges, and gives any maximum of the density on a bond between two like atoms of a non-metal or metalloid to those atoms.", "Electrons between the atoms, as in an electride, count as an atom's unless the density has a maximum there.", "The values leave out spin–orbit coupling.", "The remaining notes are on the crystal's structure and ground state.", "r²SCAN can give a metal moments that are too large, or that the real one lacks, and can choose the wrong order.", "r²SCAN's large moments on Mn made several metals' volumes over 5% too large in our tests."], "structure": {"cell": {"a": 3.238, "c": 8.386}, "sites": [["Mn", "2a", 0, 0, 0], ["Cu", "2a", 0, 0, 0.3436], ["Au", "2a", 0, 0, 0.6733]], "relaxed_in": "r²SCAN", "starting_structure": "a calculated one from the Alexandria database"}, "values": {"mean_charges_e": {"Mn": 0.88, "Cu": -0.04, "Au": -0.84}, "mean_basin_volumes_Å3": {"Mn": 11.1, "Cu": 12.8, "Au": 20.1}}, "ground_state": {"method": "r²SCAN", "program": "our DFT code", "energy_above_hull_meV_per_atom": 38, "magnetic_order": "ferromagnetic"}, "run_times": {"this_property": ["Our DFT code, r²SCAN single point with Bader charges (3 atoms, 5,400 k-points, spin-polarised): 2.1 min on 4 vCPUs (AMD EPYC)."]}}